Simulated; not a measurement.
{"formula": "BaAuN", "space_group": "C2/m", "property": "magnetic ground state among collinear orders", "method": {"name": "r²SCAN+rVV10", "program": "our DFT code", "known_error": "On metals with no moment on V to Ni or in an f shell in our tests, it told rightly whether a magnet has a net moment or is an antiferromagnet in 4 of 7, gave moments to 7 of 18 that have no magnetic order, and made weak magnets' moments several times too large. Its competing phases and elements may have used any of our builds. Put on one zero, their energies agreed within 0.13 meV per atom in nine of ten, but about one magnetic run in fifty ended in another state."}, "notes": ["The moments are spins alone, and a site's is that within a sphere whose radius is about 0.4 of its atom's shortest bond.", "The values with spin–orbit coupling rest on a further run, with no atom moved and the spins started along c. All the others leave it out."], "caution": "Some of these results are doubtful; see the notes after them.", "values": {"magnetic_order": "antiferromagnetic", "kind_of_order_is_decided_in_this_method": true, "net_moment_μB_per_formula_unit": 0.0, "site_moments_μB": {"N": [0.22, -0.22]}, "with_spin_orbit": {"sizes_of_spin_moments_μB": {"N": 0.22}}, "without_it_on_the_same_k_points": {"sizes_of_spin_moments_μB": {"N": 0.22}}, "list_of_orders": [{"order": "the ground state's order (spins opposed in all of the N–N pairs at 3.76 Å and all at 7.61 Å)", "energy_meV_per_magnetic_atom": -62}, {"order": "spins opposed in all of the N–N pairs at 3.76 Å and none at 7.61 Å", "energy_meV_per_magnetic_atom": -60}, {"order": "spins opposed in half of the N–N pairs at 3.76 Å and half at 7.61 Å", "energy_meV_per_magnetic_atom": -21}, {"order": "parallel spins (0.1 μB on N)", "energy_meV_per_magnetic_atom": 0}]}, "structure": {"cell": {"a": 8.166, "b": 4.513, "c": 8.093, "beta": 106.77}, "sites": [["Ba", "4i", 0.0811, 0, 0.2909], ["Au", "4i", 0.3273, 0, 0.9677], ["N", "4i", 0.422, 0, 0.4672]], "relaxed_in": "r²SCAN+rVV10", "starting_structure": "a calculated one from the Alexandria database"}, "ground_state": {"method": "r²SCAN+rVV10", "program": "our DFT code", "energy_above_hull_meV_per_atom": 77}, "repeats": [{"of": "relaxation and ground state", "report": ["VASP relaxed BaAuN again in r²SCAN+rVV10, from our DFT code's structure and magnetic order, with VASP's own PAW files and energies of the elements. Our DFT code's values are in brackets.", "It has space group C2/m, with a = 8.175 Å (8.166 Å), b = 4.522 Å (4.513 Å), c = 8.084 Å (8.093 Å), β = 106.82° (106.77°), and no atom shifted by more than 0.003 Å within the cell.", "Formation energy: −0.694 eV per atom (−0.688).", "Volume: 23.84 Å³ per atom (23.80).", "Gap: 0.00 eV (0.00).", "Largest site moment: 0.23 μB (0.22).", "The repeat started only from the ground state's magnetic order, so it doesn't test which order is lowest."], "run_times": {"this_calculation": ["The learned potential PET-OMat, finite-difference Hessian to precondition DFT's relaxation (12 atoms): 11 s on 4 vCPUs (AMD EPYC).", "VASP, r²SCAN+rVV10 relaxation (12 atoms, 300 k-points, spin-polarised, 3 steps): 32 min on 32 vCPUs (Intel Xeon).", "VASP, r²SCAN+rVV10 single point with band energies (12 atoms, 300 k-points, bands at 137 k-points, spin-polarised): 37 min on 32 vCPUs (AMD EPYC).", "Together these used 37 vCPU-hours."]}}], "notes_on_the_results": {"notes": ["By their coarse meshes of k-points, the list's energies can be several meV off.", "The crystal's relaxation began in space group P-1 with 6 atoms in the primitive cell, and ended within 0.03 Å of the higher symmetry of space group C2/m.", "Spins are parallel out to 1.23 Å, and opposed in all of the N–N pairs at 3.76 Å and in none at 4.51 Å. The spins form alternating (1 0 −1) layers, 3.3 Å apart. Only some starts reach its moments, and DFT often gives such a metal moments that the real one lacks, so this one's may not be real.", "This is the lowest state found from 11 collinear starts. The list's distances and energies, per N, are from rougher runs with fewer k-points, on one structure close to the final one. With the two compared states relaxed and with the full k-points, this state lies 51 meV per N below parallel spins.", "The ground state's bands, in r²SCAN+rVV10, touch or overlap only slightly, and that functional can close a real gap."]}}